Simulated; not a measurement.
{"material": "TiAl(101) on LiCl(001) (rock salt structure)", "family": "metal films on oxides and halides", "design": {"metal": "TiAl(101)", "substrate": "LiCl(001)"}, "interface": "TiAl(101) on LiCl(001) (rock salt structure)", "metal_structure": "L1₀", "model": "A clean film on a clean face, at 0 K. It is strained to a common cell with at least six of its atoms to a layer, and never to a smaller one or a multiple of that, even where the two lattices match, so it usually meets the face at many different sites. The work of adhesion is the work to part them, or twice the metal's surface energy if that is less. The contact angle follows from it by the Young–Dupré equation.", "method": "r²SCAN+rVV10 with PAW at 450 eV, in the DFT code. The learned potential PET-MAD searched for the face's reconstruction and the film's placing, and DFT relaxed the lowest that it found, with the ceramic's lower half held and the film's outer layers rigid. There is no dipole correction. Each material's crystal and surface energy, and an insulator's band edges, were calculated once beforehand, and aren't among this design's timed runs.", "check_against_measurements": {"summary": "The work of adhesion was compared with published wetting, mostly read at second hand (Harding 1970, Ogino 1973, Li 1992, Gladkikh 2015, and others). Nearly all is of liquid drops, whose works were divided by 0.78, the median ratio of the liquids' measured tensions to the calculated surface energies. On 46 pairs, changes were 0.73 J/m² off, against 0.84 for predicting none, but changes of substrate alone were no better than predicting none, and Fe, Co and Ni on silica came out about 1 J/m² too low. So the least change is supported only for a change of metal. A single contact angle, fitted to all pairs, does better, at 0.60. Pairs that reacted in the laboratory were left out, though some are allowed here, such as Ti on MgO. The angle was not scored, and the height and the barrier are unchecked. Three pairs that were found later, on Y₂O₃ and BaTiO₃, were missed by 0.4 to 0.6 J/m², and leave those figures nearly as they are. Only 16 of the listed crystals were compared, so the rest are unchecked, as are films of Sb, Bi and compounds.", "properties": {"work of adhesion": {"bar": "missed, with an error in a change of 0.73 J/m² where at most 0.45 was allowed, and 73% of signs right where 80% were needed", "least_change_taken_as_resolved": "0.8 J/m²"}}, "failed": {"a work of adhesion's change between two substrates": "an error in a change of 0.68 J/m², against a bar of 0.45 and 0.60 for predicting no change"}}, "known_limit": "The work to part is the strained film's, while the metal's surface energy is the unstrained one. The contact angle, the cap on the work of adhesion and any interface energy therefore mix the two, and may be biased where the strain changes the film's area by over 5%, as it does in this cell. The size of that bias wasn't calculated.", "warnings": ["The film is perfectly ordered, and none of its elements is let gather at a face. Its contact angle is only formal."], "work_of_adhesion_J_per_m2": 0.34, "work_to_part_J_per_m2": 0.34, "work_to_part_before_sides_relax_J_per_m2": 0.54, "work_to_part_by_PET_MAD_J_per_m2": 0.26, "given_back_as_sides_relax_J_per_m2": {"film": 0.06, "ceramic": 0.14}, "contact_angle_degrees": 147, "metal_surface_energy_J_per_m2": 2.05, "ceramic_surface_energy_mean_of_both_faces_J_per_m2": 0.29, "first_layer_above_highest_ceramic_atom_angstrom": 2.41, "first_layer_to_nearest_ceramic_atom": {"Al–Cl": {"least_angstrom": 3.39, "mean_angstrom": 3.59, "film_atoms": 7, "film_atoms_near_the_least": 5, "near_means_within_angstrom": 0.35}, "Al–Li": {"least_angstrom": 3.19, "mean_angstrom": 3.38, "film_atoms": 7, "film_atoms_near_the_least": 5, "near_means_within_angstrom": 0.35}, "Ti–Cl": {"least_angstrom": 2.78, "mean_angstrom": 3.1, "film_atoms": 7, "film_atoms_near_the_least": 5, "near_means_within_angstrom": 0.35}, "Ti–Li": {"least_angstrom": 3.4, "mean_angstrom": 3.52, "film_atoms": 7, "film_atoms_near_the_least": 7, "near_means_within_angstrom": 0.35}}, "in_the_top_angstrom_of_a_cell_of_the_bare_face": "1 Cl and 1 Li", "area_angstrom2": 103.2, "film_principal_strains": [0.0344, 0.0298], "angle_as_laid_between_film_shortest_in_plane_bond_and_face_shortest_repeat_degrees": 45.0, "k_mesh": [5, 2, 1], "electron_barrier_with_HSE06_edges_eV": 3.33, "ceramic_HSE06_gap_on_its_mesh_eV": 7.91, "barrier_range_over_the_middle_atoms_eV": 0.51, "barrier_definition": "The bulk's HSE06 conduction edge, lined up on the electrostatic potential at the slab's middle atoms, less the slab's r²SCAN+rVV10 Fermi level. The range is the span of those atoms' line-ups. That span is between single sites of a thin, relaxed slab, and isn't the mean's error. In 173 test designs the innermost atoms alone moved the mean by at most about 0.25 eV.", "bulk_HSE06_and_r2SCAN_edges_seconds_on_16_CPUs": 10, "crystals": ["LiCl is indexed in Fm-3m, with a = 5.080 Å, as DFT relaxed it. It started from the Crystallography Open Database's entry 1010326, which PET-MAD relaxed first.", "TiAl is indexed in P4/mmm, with a = 2.806 Å, c = 4.057 Å, as DFT relaxed it. It started from the Materials Project's entry mp-1953, which PET-MAD relaxed first."], "structure_relaxed_by_PET_MAD": {"cell_angstrom": [[3.592, 3.592, 0.0], [-14.368, 14.368, 0.0], [0.0, 0.0, 28.96]], "elements": ["Cl", "Cl", "Cl", "Cl", "Cl", "Cl", "Cl", "Cl", "Li", "Li", "Li", "Li", "Li", "Li", "Li", "Li", "Cl", "Cl", "Cl", "Cl", "Cl", "Cl", "Cl", "Cl", "Li", "Li", "Li", "Li", "Li", "Li", "Li", "Li", "Cl", "Cl", "Cl", "Cl", "Cl", "Cl", "Cl", "Cl", "Li", "Li", "Li", "Li", "Li", "Li", "Li", "Li", "Cl", "Cl", "Cl", "Cl", "Cl", "Cl", "Cl", "Cl", "Li", "Li", "Li", "Li", "Li", "Li", "Li", "Li", "Ti", "Ti", "Ti", "Ti", "Ti", "Ti", "Ti", "Al", "Al", "Al", "Al", "Al", "Al", "Al", "Ti", "Ti", "Ti", "Ti", "Ti", "Ti", "Ti", "Al", "Al", "Al", "Al", "Al", "Al", "Al", "Ti", "Ti", "Ti", "Ti", "Ti", "Ti", "Ti", "Al", "Al", "Al", "Al", "Al", "Al", "Al", "Ti", "Ti", "Ti", "Ti", "Ti", "Ti", "Ti", "Al", "Al", "Al", "Al", "Al", "Al", "Al"], "positions_angstrom": [[-8.981, 12.569, 5.5], [-8.981, 16.161, 5.5], [-5.389, 8.977, 5.5], [-5.389, 12.569, 5.5], [-1.797, 5.385, 5.5], [-1.797, 8.977, 5.5], [-12.573, 16.161, 5.5], [1.795, 5.385, 5.5], [-7.186, 14.365, 5.667], [-10.778, 14.365, 5.667], [-3.594, 10.773, 5.667], [-7.186, 10.773, 5.667], [-0.002, 7.181, 5.667], [-3.594, 7.181, 5.667], [-10.778, 17.957, 5.667], [-0.002, 3.589, 5.667], [-10.776, 10.776, 8.105], [-10.776, 14.368, 8.105], [-7.184, 7.184, 8.105], [-7.184, 10.776, 8.105], [-3.592, 3.592, 8.105], [-3.592, 7.184, 8.105], [0.0, 0.0, 8.105], [-0.0, 3.592, 8.105], [-8.98, 12.572, 8.105], [-12.572, 12.572, 8.105], [-5.388, 8.98, 8.105], [-8.98, 8.98, 8.105], [-1.796, 5.388, 8.105], [-5.388, 5.388, 8.105], [1.796, 1.796, 8.105], [-1.796, 1.796, 8.105], [-9.003, 12.572, 10.742], [-12.595, 12.582, 10.792], [-5.392, 8.961, 10.745], [-8.996, 8.968, 10.814], [-1.785, 5.371, 10.753], [-5.382, 5.367, 10.801], [1.778, 1.809, 10.757], [-1.794, 1.798, 10.742], [-10.792, 10.771, 10.702], [-10.8, 14.381, 10.491], [-7.198, 7.177, 10.707], [-7.202, 10.769, 10.507], [-3.595, 3.589, 10.674], [-3.588, 7.167, 10.495], [-0.01, 0.005, 10.671], [0.004, 3.597, 10.447], [-7.249, 14.392, 13.203], [-10.886, 14.426, 13.863], [-3.58, 10.722, 13.212], [-7.233, 10.742, 13.757], [0.061, 7.113, 13.152], [-3.536, 7.073, 13.851], [3.527, 3.649, 13.148], [0.013, 3.593, 14.203], [-8.95, 12.523, 13.162], [-9.027, 16.209, 13.396], [-5.453, 9.026, 13.161], [-5.418, 12.562, 13.499], [-1.824, 5.452, 13.223], [-1.761, 8.939, 13.417], [1.846, 1.78, 13.242], [1.839, 5.425, 13.318], [0.377, 10.164, 16.483], [-1.666, 12.239, 16.726], [-3.723, 14.285, 16.452], [-5.766, 16.337, 16.718], [-7.845, 18.381, 16.494], [-9.917, 20.43, 16.581], [-11.939, 22.457, 16.59], [-0.385, 7.356, 16.526], [-2.426, 9.427, 16.617], [-4.485, 11.476, 16.57], [-6.532, 13.524, 16.563], [-8.581, 15.584, 16.623], [-10.653, 17.623, 16.522], [-12.687, 19.694, 16.688], [-2.094, 7.691, 18.858], [-4.133, 9.772, 18.88], [-6.206, 11.803, 18.862], [-8.236, 13.873, 18.878], [-10.316, 15.916, 18.858], [-12.353, 17.963, 18.862], [-14.412, 20.024, 18.865], [0.726, 8.484, 18.819], [-1.285, 10.517, 18.853], [-3.391, 12.616, 18.843], [-5.396, 14.619, 18.843], [-7.489, 16.725, 18.853], [-9.527, 18.736, 18.82], [-11.566, 20.811, 18.865], [-0.93, 8.869, 21.152], [-2.983, 10.922, 21.152], [-5.036, 12.975, 21.152], [-7.088, 15.027, 21.152], [-9.141, 17.08, 21.152], [-11.193, 19.132, 21.152], [-13.246, 21.185, 21.152], [1.892, 9.639, 21.152], [-0.161, 11.692, 21.152], [-2.213, 13.744, 21.152], [-4.266, 15.797, 21.152], [-6.318, 17.849, 21.152], [-8.371, 19.902, 21.152], [-10.424, 21.954, 21.152], [0.232, 10.032, 23.46], [-1.821, 12.084, 23.46], [-3.873, 14.137, 23.46], [-5.926, 16.19, 23.46], [-7.978, 18.242, 23.46], [-10.031, 20.295, 23.46], [-12.084, 22.347, 23.46], [-0.538, 7.21, 23.46], [-2.59, 9.262, 23.46], [-4.643, 11.315, 23.46], [-6.696, 13.367, 23.46], [-8.748, 15.42, 23.46], [-10.801, 17.472, 23.46], [-12.853, 19.525, 23.46]]}, "structure_relaxed_by_DFT": {"cell_angstrom": [[3.592, 3.592, 0.0], [-14.368, 14.368, 0.0], [0.0, 0.0, 28.96]], "elements": ["Cl", "Cl", "Cl", "Cl", "Cl", "Cl", "Cl", "Cl", "Li", "Li", "Li", "Li", "Li", "Li", "Li", "Li", "Cl", "Cl", "Cl", "Cl", "Cl", "Cl", "Cl", "Cl", "Li", "Li", "Li", "Li", "Li", "Li", "Li", "Li", "Cl", "Cl", "Cl", "Cl", "Cl", "Cl", "Cl", "Cl", "Li", "Li", "Li", "Li", "Li", "Li", "Li", "Li", "Cl", "Cl", "Cl", "Cl", "Cl", "Cl", "Cl", "Cl", "Li", "Li", "Li", "Li", "Li", "Li", "Li", "Li", "Ti", "Ti", "Ti", "Ti", "Ti", "Ti", "Ti", "Al", "Al", "Al", "Al", "Al", "Al", "Al", "Ti", "Ti", "Ti", "Ti", "Ti", "Ti", "Ti", "Al", "Al", "Al", "Al", "Al", "Al", "Al", "Ti", "Ti", "Ti", "Ti", "Ti", "Ti", "Ti", "Al", "Al", "Al", "Al", "Al", "Al", "Al", "Ti", "Ti", "Ti", "Ti", "Ti", "Ti", "Ti", "Al", "Al", "Al", "Al", "Al", "Al", "Al"], "positions_angstrom": [[-8.981, 12.569, 5.5], [-8.981, 16.161, 5.5], [-5.389, 8.977, 5.5], [-5.389, 12.569, 5.5], [-1.797, 5.385, 5.5], [-1.797, 8.977, 5.5], [-12.573, 16.161, 5.5], [1.795, 5.385, 5.5], [-7.186, 14.365, 5.667], [-10.778, 14.365, 5.667], [-3.594, 10.773, 5.667], [-7.186, 10.773, 5.667], [-0.002, 7.181, 5.667], [-3.594, 7.181, 5.667], [-10.778, 17.957, 5.667], [-0.002, 3.589, 5.667], [-10.776, 10.776, 8.105], [-10.776, 14.368, 8.105], [-7.184, 7.184, 8.105], [-7.184, 10.776, 8.105], [-3.592, 3.592, 8.105], [-3.592, 7.184, 8.105], [0.0, 0.0, 8.105], [0.0, 3.592, 8.105], [-8.98, 12.572, 8.105], [-12.572, 12.572, 8.105], [-5.388, 8.98, 8.105], [-8.98, 8.98, 8.105], [-1.796, 5.388, 8.105], [-5.388, 5.388, 8.105], [1.796, 1.796, 8.105], [-1.796, 1.796, 8.105], [-8.991, 12.584, 10.682], [-12.581, 12.594, 10.7], [-5.38, 8.971, 10.681], [-8.982, 8.981, 10.666], [-1.763, 5.382, 10.715], [-5.371, 5.382, 10.696], [1.789, 1.832, 10.713], [-1.784, 1.813, 10.684], [-10.778, 10.778, 10.712], [-10.798, 14.4, 10.585], [-7.184, 7.184, 10.712], [-7.187, 10.776, 10.581], [-3.574, 3.596, 10.704], [-3.563, 7.164, 10.585], [0.001, 0.023, 10.704], [0.014, 3.607, 10.504], [-7.205, 14.387, 13.118], [-10.798, 14.42, 13.676], [-3.582, 10.759, 13.12], [-7.197, 10.769, 13.602], [0.076, 7.166, 13.097], [-3.553, 7.168, 13.667], [3.567, 3.678, 13.098], [0.064, 3.682, 14.123], [-8.944, 12.538, 13.16], [-8.973, 16.217, 13.448], [-5.422, 9.011, 13.152], [-5.388, 12.579, 13.553], [-1.806, 5.481, 13.352], [-1.754, 8.989, 13.46], [1.884, 1.797, 13.367], [1.866, 5.466, 13.48], [0.383, 10.166, 16.418], [-1.679, 12.242, 16.687], [-3.713, 14.292, 16.379], [-5.763, 16.324, 16.682], [-7.842, 18.388, 16.428], [-9.906, 20.403, 16.549], [-11.969, 22.47, 16.555], [-0.386, 7.34, 16.463], [-2.42, 9.436, 16.58], [-4.476, 11.466, 16.527], [-6.54, 13.529, 16.522], [-8.568, 15.588, 16.585], [-10.666, 17.618, 16.463], [-12.659, 19.715, 16.664], [-2.096, 7.684, 18.803], [-4.13, 9.776, 18.828], [-6.215, 11.792, 18.809], [-8.23, 13.876, 18.828], [-10.321, 15.912, 18.804], [-12.344, 17.966, 18.809], [-14.409, 20.032, 18.81], [0.712, 8.482, 18.761], [-1.282, 10.5, 18.796], [-3.411, 12.612, 18.79], [-5.396, 14.596, 18.789], [-7.504, 16.724, 18.797], [-9.526, 18.721, 18.761], [-11.564, 20.809, 18.813], [-0.949, 8.848, 21.079], [-3.001, 10.901, 21.079], [-5.054, 12.954, 21.079], [-7.106, 15.006, 21.079], [-9.159, 17.059, 21.079], [-11.211, 19.111, 21.079], [-13.264, 21.164, 21.079], [1.874, 9.618, 21.079], [-0.179, 11.671, 21.079], [-2.232, 13.723, 21.079], [-4.284, 15.776, 21.079], [-6.337, 17.828, 21.079], [-8.389, 19.881, 21.079], [-10.442, 21.934, 21.079], [0.214, 10.011, 23.387], [-1.839, 12.064, 23.387], [-3.891, 14.116, 23.387], [-5.944, 16.169, 23.387], [-7.996, 18.221, 23.387], [-10.049, 20.274, 23.387], [-12.102, 22.326, 23.387], [-0.556, 7.189, 23.387], [-2.608, 9.241, 23.387], [-4.661, 11.294, 23.387], [-6.714, 13.346, 23.387], [-8.766, 15.399, 23.387], [-10.819, 17.452, 23.387], [-12.871, 19.504, 23.387]]}, "notes_on_the_results": {"warnings": ["The ceramic's top, from which the height is taken, is at its highest Cl, and 0.88 Å above the bare face's. Of the atoms in its outer 1 Å, 4 of 8 Cl have risen by 0.36 to 0.88 Å, 6 of 8 Li have risen by 0.28 to 0.48 Å and 4 of 8 Cl have sunk by 0.12 to 0.14 Å. The rest have kept their heights within 0.1 Å."]}, "run_times": ["search of a film's placings with PET-MAD (120 atoms): 76 s on 16 vCPUs (AMD EPYC).", "r²SCAN+rVV10 relaxation of a slab, 5 runs (56 to 120 atoms): 53 to 500 s each on 16 vCPUs (AMD EPYC, Intel Xeon).", "r²SCAN+rVV10 levels of a slab (120 atoms): 70 s on 16 vCPUs (AMD EPYC)."]}